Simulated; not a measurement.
{"formula": "BaBiO3", "space_group": "P2_1/c", "property": "point defect", "of": {"defect": "C on O's site", "site": ["O", "4e", 0.2127, 0.7295, 0.4616]}, "method": {"name": "HSE06 supercell at one k-point, with the atoms held where r²SCAN left them after a search in PBEsol, and corrected for its size", "program": "VASP 6.6.1, with our DFT code for the band gap and the permittivities, and pydefect 0.10.1 for the correction", "known_error": "Only two deep acceptors' levels were checked, which were 0.06 and 0.13 eV deeper than measured."}, "caution": "Some of these results are doubtful; see the notes after them.", "values": {"host_band_gap_eV": 0.7, "stable_charges": [0], "further_charges_may_be_stable": true, "transition_levels": []}, "structure": {"cell": {"a": 6.2, "b": 6.154, "c": 10.645, "beta": 125.31}, "sites": [["Ba", "4e", 0.243, 0.0103, 0.7491], ["Bi", "2a", 0, 0, 0], ["Bi", "2d", 0.5, 0, 0.5], ["O", "4e", 0.1871, 0.2455, 0.461], ["O", "4e", 0.2127, 0.7295, 0.4616], ["O", "4e", 0.3103, 0.0071, 0.2395]], "relaxed_in": "r²SCAN", "starting_structure": "a measured one from the Crystallography Open Database"}, "ground_state": {"method": "r²SCAN", "program": "our DFT code", "energy_above_hull_meV_per_atom": 0, "magnetic_order": "none"}, "notes_on_the_results": {"notes": ["Charges from 0 to −2 were calculated, in a supercell of 80 atoms whose images lie 12.3 Å apart. There, at one mean-value k-point, away from Γ, VASP relaxed eleven defect structures with PBEsol, and then, with r²SCAN, the best at each charge that the defect held. A relaxation stops, often at its first step in the second functional, once it is predicted to gain under 4 meV more in the first or 8 meV in the second, and that gain is counted. One that runs out of steps may have up to 50 meV left. The size correction (after Kumagai and Oba) uses a static permittivity of 31 to 39 by axis. Of three sites it is on the one that is lowest at a charge of −2, by 0.06 and 0.07 eV in PBEsol. Its other charges were started only there, and on another site its levels may differ.", "VASP then ran HSE06 on two of the defect's structures and on the perfect cell, with the atoms held. Those are the states that were stable in r²SCAN or might become so, and the hybrid hasn't tested any other charge. The valence-band top is the perfect cell's highest level, moved by r²SCAN's step from its k-point to the true top, and the gap of 0.7 eV is HSE06's by our DFT code. These values leave out spin–orbit coupling, which narrows the ground state's gap by 0.08 eV.", "The defect is neutral at every Fermi level, with no level found in the gap. No positive state was found to be stable in the gap. No negative state was found to be stable in the gap (though the crossing (0/−2) lies only 0.18 eV inside the conduction band).", "Counting from the valence-band top, the study from r²SCAN's energies, in the same gap, has no level in the gap.", "At a charge of 0, it has 2 O at 1.28 to 1.33 Å, where O had 2 Bi at 2.13 to 2.30 Å (of which 2 Bi are now 2.56 to 4.67 Å away), and lies 2.7 Å off the site, and 3 O atoms have moved 0.7 to 0.9 Å off their sites.", "At a charge of 0, HSE06 leaves a force of 1.1 eV/Å, net of any in the perfect cell, on an atom, so that state might gain up to some tenths of an eV by relaxing.", "No run was made at a positive charge, since the search stops where PBEsol shows no level of the defect's own for more holes, so such a state isn't ruled out.", "At a charge of 0 it has moved so far that it is really an interstitial beside a vacancy. Only the nearest neighbours are listed, so longer bonds may be left out.", "The remaining notes are on the crystal's structure and ground state.", "In r²SCAN, a gap as narrow as this crystal's is often half the real one, or less."]}, "run_times": {"this_property": ["Our DFT code, r²SCAN single point (20 atoms, 36 k-points): 12 s on 4 vCPUs (AMD EPYC).", "Our DFT code, r²SCAN single point (20 atoms, 108 k-points): 12 s on 16 vCPUs (AMD EPYC).", "Our DFT code, HSE06 single point with band energies (20 atoms, 48 k-points, bands at 7 k-points): 5.0 min on 16 vCPUs (AMD EPYC).", "Our DFT code, r²SCAN single point with band energies (20 atoms, 75 k-points, bands at 4 k-points): 9 s on 16 vCPUs (AMD EPYC).", "Our DFT code, r²SCAN DFPT Γ-point phonons, permittivity and Born charges with their ground state (20 atoms, 72 k-points, 384-point k-mesh for the density and further k-points of its own for the field's response): 4.7 min on 16 vCPUs (AMD EPYC).", "pydefect, finite-size charge corrections, 10 runs: 2 to 4 s each on 4 vCPUs, summing to 28 s.", "Its runs, timed or not, include those on the perfect crystal, and the semilocal search for the defect's structures."]}}